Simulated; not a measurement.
{"formula": "TmPtSb", "space_group": "F-43m", "property": "point defect", "of": {"defect": "N on Sb's site"}, "method": {"name": "HSE06 supercell at one k-point, with the atoms held where r²SCAN left them after a search in PBEsol, and corrected for its size", "program": "VASP 6.6.1, with our DFT code for the band gap and the permittivities, our DFT code for the step to the valence-band top, and pydefect 0.10.1 for the correction", "known_error": "This sort of defect wasn't checked systematically, but donors' levels deeper than 0.1 eV were 0.3 eV from measured ones on average, and anion vacancies' 0.5 eV. Any check of this hybrid's levels against measurement, here or in the notes, used r²SCAN's step from the supercell's highest filled level to the valence-band top. None was repeated with the hybrid's own step, which is used here. That step is calculated in our DFT code, and is taken to be the same in VASP."}, "notes": ["Charges from +2 to −4 were calculated, in a supercell of 48 atoms whose images lie 11.3 Å apart. There, at one mean-value k-point, away from Γ, VASP relaxed 31 defect structures with PBEsol, and then, with r²SCAN, the best at each charge that the defect held. A relaxation stops, often at its first step in the second functional, once it is predicted to gain under 4 meV more in the first or 8 meV in the second, and that gain is counted. One that runs out of steps may have up to 50 meV left. The size correction (after Kumagai and Oba) uses a static permittivity of 16.8, from our DFT code's perturbation theory with r²SCAN. That functional gives this crystal a direct gap of only 0.29 eV, so the permittivity is a rough one, from a coarse k-mesh that avoids the points of high symmetry.", "An electron that might trap itself beside it wasn't sought. Only the nearest neighbours are listed, so longer bonds may be left out.", "The remaining notes are on the crystal's structure and ground state.", "Tm is calculated as trivalent, with its 4f electrons held in the core, so their moment and levels are left out. Its PAW file is pslibrary's, regenerated with an added f projector that was set by agreement with VASP.", "Tm's empty 4f level may really lie below the conduction band, and narrow the gap.", "The ground state's band edges weren't searched for again with spin–orbit coupling, so its gap with that may be too wide. The ground state's two gaps alone don't show whether spin–orbit coupling has inverted the bands.", "With spin–orbit coupling a gap in r²SCAN is usually too narrow, unless the bands are inverted, so it needn't be nearer the real one than the gap without.", "The ground state's values with spin–orbit coupling are our DFT code's without it, plus the changes that VASP finds in r²SCAN, since our DFT code can't add it with our PAW files that hold 4f electrons in the core."], "caution": "Some of these results are doubtful; see the notes after them.", "structure": {"cell": {"a": 6.511}, "sites": [["Tm", "4a", 0, 0, 0], ["Pt", "4c", 0.25, 0.25, 0.25], ["Sb", "4b", 0.5, 0.5, 0.5]], "relaxed_in": "r²SCAN", "starting_structure": "a calculated one from the Materials Project"}, "values": {"host_band_gap_eV": 0.61, "stable_charges": [0, -1, -2], "transition_levels": [{"charges": "0/-1", "above_valence_band_eV": null, "below_conduction_band_eV": null}, {"charges": "-1/-2", "above_valence_band_eV": 0.45, "below_conduction_band_eV": 0.17}]}, "ground_state": {"method": "r²SCAN", "program": "our DFT code", "energy_above_hull_meV_per_atom": 0, "magnetic_order_without_4f_moments": "none"}, "notes_on_the_results": {"notes": ["VASP then ran HSE06 on four of the defect's structures and on the perfect cell, with the atoms held. Those are the states that were stable in r²SCAN or might become so, and the hybrid hasn't tested any other charge. The valence-band top is the perfect cell's highest level, moved by HSE06's own step from its k-point to the true top, and the gap of 0.6 eV is HSE06's by our DFT code. These values leave out spin–orbit coupling, which narrows the ground state's gap by 0.23 eV. The 4f electrons of Tm are held in the core, so any band edge, level or trapping that they would bring is left out. The step from the perfect cell's highest filled level to the valence-band top is 0.68 eV, by two HSE06 runs in our DFT code on r²SCAN's structures: the perfect supercell at its one k-point, and the crystal's own cell on a k-mesh. Having only one k-point shifts that level, usually downwards through the exact exchange, and counting the step from it cancels that error.", "A carrier that is widely spread in r²SCAN isn't shown to be localised in the hybrid. In so small a cell its exchange with itself and the size correction then make its level too deep, so that isn't settled. In our tests such acceptors came out 0.15 to 0.35 eV deeper than measured.", "As the Fermi level rises through the gap, the defect's charge goes from 0 to −1, then −2. (0/−1) isn't settled, and came out 0.04 eV above the valence-band top and 0.57 eV below the conduction-band bottom. (−1/−2) lies 0.45 eV above the valence-band top and 0.17 eV below the conduction-band bottom. No positive state was found to be stable in the gap.", "Counting from the valence-band top, the study from r²SCAN's energies, in the same gap, has (0/−1) not settled; (−1/−2) at 0.47 eV.", "At a charge of 0, it has 3 Tm at 2.24 Å and 2 Pt at 2.97 to 3.01 Å, where Sb had 4 Pt at 2.82 Å and 6 Tm at 3.26 Å (of which 3 Tm are now 4.12 to 4.16 Å away and 2 Pt are now 3.04 to 4.31 Å away), and lies 1.3 Å off the site. At a charge of −1, with one unpaired electron and 71% of the atoms' spin on four Tm, one Pt and one N, it has 3 Tm at 2.21 Å and 1 Pt at 2.94 Å, where Sb had 4 Pt at 2.82 Å and 6 Tm at 3.26 Å (of which 3 Tm are now 4.17 to 4.23 Å away and 3 Pt are now 3.06 to 4.39 Å away), and lies 1.4 Å off the site. At a charge of −2, it has 3 Tm at 2.18 Å and 1 Pt at 2.99 Å, where Sb had 4 Pt at 2.82 Å and 6 Tm at 3.26 Å (of which 3 Tm are now 4.25 to 4.30 Å away and 3 Pt are now 3.07 to 4.43 Å away), and lies 1.5 Å off the site.", "That near the conduction-band bottom, and at so high a charge, (−1/−2) may not lie in the gap at all, given the error of the correction for the cell's size.", "The remaining notes are on the crystal's structure and ground state.", "Without spin–orbit coupling, a narrow gap in r²SCAN of a compound of Sb, Te, Hg or Tl can be too wide as well as too narrow."]}, "run_times": {"this_property": ["Our DFT code, r²SCAN single point (3 atoms, 5×5×5 k-mesh): 4 s on 4 vCPUs (AMD EPYC).", "Our DFT code, HSE06 single point (3 atoms, 6×6×6 k-mesh): 12 s on 16 vCPUs (AMD EPYC).", "Our DFT code, HSE06 single point with band energies (3 atoms, 6×6×6 k-mesh, bands at 2 k-points): 25 s on 16 vCPUs (AMD EPYC).", "Our DFT code, r²SCAN single point with band energies (3 atoms, 7×7×7 k-mesh, bands at 4 k-points): 5 s on 4 vCPUs (AMD EPYC).", "Our DFT code, r²SCAN DFPT permittivity and Born charges with their ground state (3 atoms, 5×5×5 k-mesh): 31 s on 4 vCPUs (AMD EPYC).", "Our DFT code, r²SCAN DFPT Γ-point phonons with their ground state (3 atoms, 5×5×5 k-mesh): 48 s on 4 vCPUs (AMD EPYC).", "pydefect, finite-size charge corrections, 38 runs: 2 to 3 s each on 4 vCPUs, summing to 82 s.", "Our DFT code, HSE06 single point of the perfect supercell for the step to the valence-band top (48 atoms, 1 k-point): 53 s on 16 vCPUs (Intel Xeon).", "Our DFT code, HSE06 single point with band edges for the step to the valence-band top (3 atoms, 392 k-points): 24 s on 16 vCPUs (Intel Xeon).", "Its runs, timed or not, include those on the perfect crystal, and the semilocal search for the defect's structures."]}}